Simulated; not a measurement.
{"formula": "AgZnInSe3", "space_group": "Cm", "property": "Seebeck coefficient against doping and temperature", "of": {"carriers": "holes"}, "method": {"name": "Boltzmann equation at a constant relaxation time, on HSE06's bands with spin–orbit coupling, as our own script fitted them to its levels and r²SCAN's", "program": "The DFT code and BoltzTraP2 26.3.1", "known_error": "In our tests on 16 doped crystals with gaps under 1 eV in r²SCAN, it missed 66 measured coefficients by 20 μV/K in the median, and nine in ten by under 70."}, "notes": ["BoltzTraP2 interpolated the bands from 452 k-points that symmetry leaves distinct, and misses further points near the edges by about 1 meV.", "Each mass is that of one parabolic band with as many holes and the same conductivity or Seebeck coefficient.", "While one sign of carrier conducts, the coefficient depends on how the relaxation time changes with energy, and not on its length. The second set of values has scattering in proportion to the density of states, which in doped crystals missed measurements by more, nearly always falling short, and sometimes had the wrong sign.", "The highest power factor is sought among the dopings of 10¹⁷ to 10²¹ per cm³ that give the coefficient the carriers' own sign, and leave the Fermi level within 0.5 eV of the gap.", "Doping only moves the Fermi level in the static crystal's bands, which is crude at 10²¹ per cm³. Phonon drag and polarons are left out, and whether the crystal can be so doped or so heated isn't calculated.", "The remaining notes are on the crystal's structure and ground state.", "r²SCAN+rVV10 puts Cu's and Ag's filled d levels too high, so such a compound's gap is typically 0.6 to 1.1 eV too narrow, and can close."], "caution": "Some of these results are doubtful; see the notes after them.", "values": {"net_doping_per_cm3": [1e+18, 1e+19, 1e+20, 1e+21], "seebeck_coefficient_microvolt_per_K": {"300 K": [555, 357, 165, 28], "600 K": [622, 424, 227, 59], "900 K": [595, 463, 266, 88]}, "seebeck_coefficient_with_scattering_by_density_of_states_microvolt_per_K": {"300 K": [506, 313, 144, 8], "600 K": [591, 396, 202, 28], "900 K": [-254, 408, 237, 55]}, "seebeck_coefficient_by_axis_microvolt_per_K": {"best conducting": {"300 K": [555, 357, 165, 28], "600 K": [622, 424, 227, 60], "900 K": [633, 463, 266, 89]}, "second": {"300 K": [555, 357, 165, 24], "600 K": [620, 422, 225, 46], "900 K": [515, 455, 259, 71]}, "third": {"300 K": [566, 375, 216, 48], "600 K": [682, 489, 295, 138], "900 K": [-285, 548, 386, 233]}}, "conductivity_over_relaxation_time_1e18_per_ohm_m_s": {"300 K": [0.047, 0.47, 4.5, 31], "600 K": [0.041, 0.41, 4.0, 30], "900 K": [0.039, 0.37, 3.6, 28]}, "conductivity_over_relaxation_time_by_axis_1e18_per_ohm_m_s": {"best conducting": {"300 K": [0.12, 1.2, 11, 79], "600 K": [0.1, 1.0, 10, 76], "900 K": [0.096, 0.93, 9.1, 71]}, "second": {"300 K": [0.021, 0.21, 2.0, 14], "600 K": [0.018, 0.18, 1.8, 13], "900 K": [0.018, 0.16, 1.6, 11]}, "third": {"300 K": [0.00047, 0.0046, 0.044, 0.82], "600 K": [0.00058, 0.0058, 0.061, 0.91], "900 K": [0.0025, 0.008, 0.082, 1.2]}}, "undoped_seebeck_coefficient_microvolt_per_K": {"600 K": -506, "900 K": -340}, "undoped_seebeck_coefficient_with_scattering_by_density_of_states_microvolt_per_K": {"600 K": -752, "900 K": -494}, "undoped_seebeck_coefficient_by_axis_microvolt_per_K": {"best conducting": {"600 K": -207, "900 K": -122}, "second": {"600 K": -677, "900 K": -466}, "third": {"600 K": -799, "900 K": -548}}, "undoped_conductivity_over_relaxation_time_1e18_per_ohm_m_s": {"600 K": 0.00065, "900 K": 0.022}, "undoped_conductivity_over_relaxation_time_by_axis_1e18_per_ohm_m_s": {"best conducting": {"600 K": 0.00084, "900 K": 0.029}, "second": {"600 K": 0.00058, "900 K": 0.02}, "third": {"600 K": 0.00052, "900 K": 0.018}}, "undoped_carriers_of_each_sign_per_cm3": {"600 K": 2500000000000000.0, "900 K": 9.5e+16}, "fermi_level_below_the_valence_band_top_eV": {"300 K": [-0.1, -0.04, 0.03, 0.23], "600 K": [-0.26, -0.14, -0.01, 0.22], "900 K": [-0.43, -0.25, -0.07, 0.21]}, "conductivity_mass_in_electron_masses": {"300 K": [0.6, 0.6, 0.63, 0.9], "600 K": [0.68, 0.68, 0.71, 0.94], "900 K": [0.77, 0.77, 0.79, 1.0]}, "seebeck_mass_in_electron_masses": {"300 K": [1.6, 1.6, 1.5, 0.92], "600 K": [1.4, 1.3, 1.3, 1.0], "900 K": [1.2, 1.2, 1.2, 1.0]}, "highest_power_factor_over_relaxation_time_1e10_W_per_m_K2_s": {"300 K": 12, "600 K": 22, "900 K": 31}, "doping_at_that_power_factor_per_cm3": {"300 K": 1e+20, "600 K": 2e+20, "900 K": 3e+20}, "seebeck_coefficient_at_that_power_factor_microvolt_per_K": {"300 K": 168, "600 K": 173, "900 K": 174}, "gap_of_these_bands_eV": 0.93}, "structure": {"cell": {"a": 13.861, "b": 4.132, "c": 5.985, "beta": 115.6}, "sites": [["Ag", "2a", 0, 0, 0], ["Zn", "2a", 0.3405, 0, 0.3465], ["In", "2a", 0.6696, 0, 0.6629], ["Se", "2a", 0.1792, 0, 0.9424], ["Se", "2a", 0.496, 0, 0.2661], ["Se", "2a", 0.8344, 0, 0.5642]], "relaxed_in": "r²SCAN+rVV10", "starting_structure": "a calculated one, made by putting other elements into a structure from the Materials Project or the Crystallography Open Database and relaxing it with the learned potential PET-OMat"}, "ground_state": {"method": "r²SCAN+rVV10", "program": "dft", "energy_above_hull_meV_per_atom": 18, "magnetic_order": "none"}, "notes_on_the_results": {"notes": ["The bands are r²SCAN's, corrected by a fit to HSE06's own levels at 44 k-points. Near the edges the fit misses a point that is left out of it by about 2 meV, on average.", "The bands have a gap of 0.93 eV, against a gap of 0.41 eV in r²SCAN with spin–orbit coupling. HSE06 was made self-consistent on a thin k-mesh, which can widen a narrow gap by about 0.05 eV.", "Within 0.3 eV of their top, the valence bands have maxima at Γ (one valley).", "The undoped crystal's own electrons and holes change the coefficient by 10 μV/K or more up to 10¹⁸ per cm³ at 900 K, and the second set's often at heavier doping and lower temperature too. Those values hang on the gap, and on giving electrons and holes the same relaxation time.", "The undoped values hang on the gap, and the coefficient above all on the assumption that electrons and holes have the same relaxation time. At 600 and 900 K they hold only for a perfect crystal, since a real one's defects can outnumber so few carriers. At 600 K the coefficient can be tens of μV/K off, since the sums count no state over 18 kT from the Fermi level. At 300 K the gap is too wide for the sums to give them.", "The values without an axis are for grains of all orientations side by side. In so low a symmetry the axes are the conductivity's principal ones, which are found anew at each doping and temperature. It can conduct under 5% as well along the third as it does at best, so the coefficient there is of little use, and a few carriers of the other sign can set it."]}, "run_times": {"this_property": ["r²SCAN single point, 2 runs (6 atoms): 14 s (64 k-points) and 22 s (243 k-points) on 4 vCPUs (AMD EPYC).", "r²SCAN single point with band energies (6 atoms, 144 k-points, bands at 283 k-points): 15 s on 16 vCPUs (AMD EPYC).", "r²SCAN single point with band energies (6 atoms, 144 k-points, bands at 10 k-points): 14 s on 4 vCPUs (AMD EPYC).", "r²SCAN+SOC single point with band energies, 8 runs (6 atoms, 135 k-points): from 10 s (bands at 4 k-points) to 41 s (bands at 145 k-points) on 16 vCPUs (AMD EPYC), summing to 3.6 min.", "Gaussian-process model of a hybrid's correction to the bands, 3 runs: 2 s each on 4 vCPUs (Intel Xeon), summing to 6 s.", "HSE06+SOC single point with band energies, 2 runs (6 atoms, 36 k-points, light settings): 2.0 min (bands at 18 k-points) and 2.1 min (bands at 13 k-points) on 16 vCPUs (AMD EPYC).", "BoltzTraP2, band interpolation and Boltzmann transport (6 atoms, 8 bands, 452 irreducible k-points): 24 s on 4 vCPUs (Intel Xeon).", "BoltzTraP2, band interpolation and search for valleys (6 atoms, 8 bands, 452 irreducible k-points): 21 s on 4 vCPUs (Intel Xeon).", "Together these used 2.2 vCPU-hours."]}}